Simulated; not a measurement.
{"material": "amorphous Hf₅₇La₄₃ oxynitride with 39% N", "nominal_atomic_percent": {"Hf": 22.86, "La": 17.24, "N": 23.36, "O": 36.54}, "how_its_cells_were_made": "The learned potential PET-MAD-S 1.6 cooled 6 melts of about 100 atoms (starting temperature 4500 K) at 98 to 99 K/ps, with its pressure corrected to DFT's, to 45% of their starting temperature, and then to 300 K in a few ps. VASP, in r²SCAN+rVV10 without spin, then relaxed each glass's atoms and volume at 0 K. Springs kept the hot anions from pairing. So fast a quench leaves more disorder than a real glass has, and the composition may really crystallise or unmix.", "cell": "Number 1 of 6. One cell's values scatter about the glass's.", "atoms_in_the_cell": {"Hf": 23, "La": 17, "N": 23, "O": 37}, "structure": {"method": "A learned potential's quench, last relaxed in r²SCAN+rVV10 by our DFT code.", "cubic_cell_side_angstrom": 11.389, "positions_angstrom": {"Hf": [[1.28, 9.85, 3.72], [5.06, 8.97, 10.69], [7.99, 11.22, 10.79], [0.65, 9.3, 6.75], [3.42, 8.77, 7.61], [7.43, 5.61, 10.94], [2.85, 11.2, 10.17], [6.87, 5.22, 3.2], [1.07, 4.66, 6.88], [10.12, 1.83, 6.44], [9.47, 0.06, 3.62], [1.49, 1.62, 4.92], [11.17, 11.38, 9.6], [6.4, 6.75, 8.23], [2.09, 1.18, 7.76], [3.95, 9.31, 2.27], [1.9, 8.59, 0.23], [10.51, 9.76, 1.0], [5.39, 0.37, 7.94], [1.77, 6.33, 9.42], [4.24, 11.19, 4.94], [3.92, 3.41, 3.23], [8.73, 2.78, 1.24]], "La": [[10.6, 3.81, 3.8], [9.86, 7.55, 4.37], [4.2, 5.88, 0.74], [9.06, 5.06, 6.95], [5.32, 0.79, 1.39], [7.37, 2.75, 9.25], [10.97, 3.36, 10.01], [9.9, 7.66, 9.3], [10.63, 5.89, 0.98], [3.38, 3.2, 10.4], [6.91, 1.99, 4.97], [6.0, 8.48, 5.29], [8.37, 10.33, 7.11], [4.56, 4.12, 6.86], [7.44, 8.56, 1.87], [1.13, 1.32, 1.49], [1.95, 6.52, 4.21]], "N": [[1.69, 10.61, 8.28], [1.14, 1.58, 9.75], [3.58, 9.98, 0.4], [6.47, 10.14, 0.19], [7.21, 0.25, 8.92], [2.13, 8.34, 2.28], [1.63, 7.7, 7.76], [2.01, 2.69, 3.27], [10.86, 1.5, 4.45], [5.95, 10.96, 6.11], [11.28, 10.81, 2.57], [8.55, 4.3, 2.61], [8.74, 4.06, 11.0], [7.36, 6.99, 3.93], [3.32, 1.26, 6.04], [3.54, 9.28, 5.6], [0.55, 8.4, 4.89], [0.77, 2.61, 6.69], [11.05, 5.41, 5.67], [3.17, 7.46, 10.46], [3.77, 1.4, 8.93], [0.87, 10.37, 11.13], [4.44, 10.02, 9.0]], "O": [[8.23, 6.04, 9.0], [2.95, 11.0, 3.18], [2.67, 4.77, 5.64], [7.42, 8.09, 7.24], [6.03, 2.3, 7.29], [3.69, 5.43, 2.92], [1.13, 10.98, 5.42], [8.83, 10.64, 1.46], [9.6, 9.88, 10.25], [10.41, 0.2, 7.69], [1.59, 4.79, 10.96], [3.19, 1.21, 0.28], [0.08, 5.92, 2.98], [4.7, 7.23, 7.28], [4.97, 1.5, 3.58], [10.1, 8.12, 1.99], [6.61, 5.13, 7.09], [10.21, 8.74, 7.24], [5.55, 9.97, 3.34], [2.7, 4.75, 8.42], [8.72, 7.08, 0.06], [5.62, 4.05, 4.42], [4.5, 3.31, 1.36], [9.81, 1.14, 10.64], [11.32, 5.4, 8.61], [5.1, 7.95, 1.36], [6.46, 5.74, 1.33], [5.78, 4.5, 10.03], [10.75, 2.95, 1.32], [6.12, 7.26, 10.18], [9.48, 3.01, 8.11], [8.91, 3.28, 5.54], [8.21, 1.44, 2.89], [0.35, 7.41, 10.81], [8.74, 9.67, 4.3], [8.71, 0.6, 5.58], [7.24, 1.62, 0.18]]}}, "density": {"method": "The volume that VASP's r²SCAN+rVV10 gave after the learned potential's quench.", "known_error": "It was 4% from the measured density (root mean square) in 45 oxide glasses and dense films.", "g_per_cm3": 8.3}, "thermal_conductivity": {"method": "Calculated by the harmonic theory of Allen and Feldman, in r²SCAN+rVV10 without spin, by our plane-wave PAW DFT code. That relaxed the cell's atoms again at its volume, to 0.003 eV/Å, and found its force constants by perturbation theory, at 500 eV and Γ. They were interpolated to 4×4×4 wavevectors, with the long-ranged forces of the Born charges. A mode's diffusivity sums its couplings to the others by the heat flux, and we gave that sum's delta function a Gaussian's standard deviation of 0.94 meV, which is four spacings of the lower half of the modes. The modes have Bose–Einstein statistics, and the structure is frozen at every temperature. Anharmonicity, the long free paths of sound waves, any electrons' heat and a film's interfaces are left out.", "known_error": "It usually reads low, and it failed its check on films. For about 55 bulk oxide glasses at room temperature, it gave a median 0.8 of the measured value, and 0.65 to 1.1 for eight in ten. About a quarter of those were measured as diffusivities, which we multiplied by our own heat capacities. For 19 oxide and nitride films the median was 0.8 too, but that range was 0.5 to 1.6, and it predicted the changes between one laboratory's films no better than assuming none. In–Zn and In–Ga–Zn oxides read 0.45 to 0.75, and no oxide of Hf or Zr could be checked. Other temperatures are nearly unchecked, and the cold values can be much lower still, as Si₃N₄'s was at 100 K.", "cautions": ["Some of these results are doubtful; see the notes after them."], "at_300_k_w_per_m_k": 0.77, "along_x_y_and_z_at_300_k_w_per_m_k": [0.789, 0.741, 0.781], "by_temperature_w_per_m_k": {"100 K": 0.433, "150 K": 0.565, "200 K": 0.659, "250 K": 0.725, "300 K": 0.77, "400 K": 0.825, "500 K": 0.855, "600 K": 0.873}, "notes_on_the_results": {"cautions": ["In this cell, some interpolated modes away from Γ are imaginary, and are left out."]}}, "dielectric_response": {"method": "Perturbation theory in r²SCAN+rVV10 by our DFT code, on a shifted 2×2×2 mesh, with the ions' part from the harmonic modes at Γ. One soft mode can dominate that part in a cell.", "known_error": "These weren't themselves checked against measurements. In 356 oxide cells both constants were a median 2% above those of a method in VASP, whose static constant erred by about 25% against measured oxides. That one was 1.6 to 1.8 times too high for five of nine films with much La or Zr, and only 0.4 to 0.6 of the four highest measured constants, those of Nb₂O₅, SrTa₂O₆, LaLuO₃ and a bismuth borate.", "electronic_dielectric_constant": 5.49, "static_dielectric_constant": 29.3, "mean_born_charges_e": {"Hf": 4.52, "La": 4.28, "N": -3.28, "O": -2.74}}, "run_times": ["r²SCAN+rVV10 relaxation, perturbation theory with a field and Allen–Feldman sums in our DFT code (100 atoms): 843 s on 16 vCPUs (AMD EPYC)."]}